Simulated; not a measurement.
{"formula": "AlSiP", "space_group": "P3m1", "property": "point defect", "of": {"defect": "S on P's site", "site": ["P", "1b", "1/3", "2/3", 0.0863]}, "method": {"name": "HSE06 supercell at one k-point, with the atoms held where r²SCAN left them after a search in PBEsol, and corrected for its size", "program": "VASP 6.6.1, with our DFT code for the band gap and the permittivities, and pydefect 0.10.1 for the correction", "known_error": "Twenty donors' levels were 0.13 eV from measured ones on average, but the eight deeper than 0.1 eV were 0.3 off and the worst 1.2."}, "notes": ["Charges from +1 to −1 were calculated, in a supercell of 54 atoms whose images lie 11.6 Å apart. There, at one mean-value k-point, away from Γ, VASP relaxed eleven defect structures with PBEsol, and then, with r²SCAN, the best at each charge that the defect held. A relaxation stops, often at its first step in the second functional, once it is predicted to gain under 4 meV more in the first or 8 meV in the second, and that gain is counted. One that runs out of steps may have up to 50 meV left. The size correction (after Kumagai and Oba) uses a static permittivity of 10.3 to 10.5 by axis. Of two sites it is on the one that is lowest at a charge of +1, by 0.37 eV in PBEsol. Its other charges were started only there, and on another site its levels may differ.", "Only the nearest neighbours are listed, so longer bonds may be left out.", "A shallow level's depth isn't the hybrid's own, since the model takes its mass and permittivity from the study in r²SCAN.", "The remaining notes are on the crystal's structure and ground state.", "The gap in r²SCAN is typically 20 to 30% too narrow, by our tests."], "caution": "Some of these results are doubtful; see the notes after them.", "structure": {"cell": {"a": 3.865, "c": 9.527}, "sites": [["Al", "1a", 0, 0, 0], ["Al", "1b", "1/3", "2/3", 0.3331], ["Si", "1a", 0, 0, 0.7401], ["Si", "1c", "2/3", "1/3", 0.6586], ["P", "1b", "1/3", "2/3", 0.0863], ["P", "1c", "2/3", "1/3", 0.4181]], "relaxed_in": "r²SCAN", "starting_structure": "a calculated one from the Alexandria database"}, "values": {"host_band_gap_eV": 1.65, "stable_charges": [1, 0], "transition_levels": [{"charges": "+1/0", "above_valence_band_eV": 1.61, "below_conduction_band_eV": 0.04, "kind": "shallow donor"}]}, "ground_state": {"method": "r²SCAN", "program": "our DFT code", "energy_above_hull_meV_per_atom": 58, "magnetic_order": "none"}, "notes_on_the_results": {"notes": ["VASP then ran HSE06 on two of the defect's structures and on the perfect cell, with the atoms held. Those are the states that were stable in r²SCAN or might become so, and the hybrid hasn't tested any other charge. The valence-band top is the perfect cell's highest level, moved by r²SCAN's step from its k-point to the true top, and the gap of 1.7 eV is HSE06's by our DFT code.", "As the Fermi level rises through the gap, the defect's charge goes from +1 to 0. (+1/0) is shallow: no deeper state of its electron was found, and a hydrogen-like model with a calculated band mass of 0.36 free-electron masses binds it by roughly 0.045 eV. No negative state was found to be stable in the gap.", "Counting from the valence-band top, the study from r²SCAN's energies, in the same gap, has (+1/0) shallow, about 0.045 eV from the conduction-band bottom by a hydrogen-like model.", "At a charge of +1, it has 4 Al at 2.39 to 2.45 Å, where P had 4 Al at 2.35 to 2.38 Å.", "In HSE06 some of the charge is in a band at a charge of 0, so that state is left out.", "At a charge of −1 the extra electrons spread widely from each of the search's usual starting structures that settled in PBEsol, whose conduction band lies too low. So four distorted starting structures were relaxed again at a k-point where that band lies 0.31 eV higher. None gave a settled structure with those electrons localised in the gap. A DX centre isn't ruled out.", "These further numbers aren't settled. A state at a charge of 0 isn't counted, since some of the charge is in a band. If it is counted, then by HSE06's own states, at +1 and 0, (+1/0) lies 0.04 eV inside the conduction band. The energy of so spread an electron depends on the cell. At its one k-point, the perfect crystal's lowest empty level lies 0.36 eV above the conduction-band bottom, and the electron gains up to 0.12 eV by exchange with itself."]}, "run_times": {"this_property": ["Our DFT code, r²SCAN single point (6 atoms, 72 k-points): 5 s on 4 vCPUs (AMD EPYC).", "Our DFT code, HSE06 single point with band energies (6 atoms, 144 k-points, bands at 1 k-point): 23 s on 16 vCPUs (AMD EPYC).", "Our DFT code, r²SCAN single point with band energies (6 atoms, 144 k-points, bands at 4 k-points): 4 s on 4 vCPUs (AMD EPYC).", "Our DFT code, r²SCAN DFPT Γ-point phonons, permittivity and Born charges with their ground state (6 atoms, 144 k-points, 576-point k-mesh for the density and further k-points of its own for the field's response): 17 s on 16 vCPUs (AMD EPYC).", "pydefect, finite-size charge corrections, 11 runs: 2 to 3 s each on 4 vCPUs (AMD EPYC), summing to 26 s.", "Its runs, timed or not, include those on the perfect crystal, and the semilocal search for the defect's structures."]}}